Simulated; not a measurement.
{"formula": "YScNi2Al", "space_group": "Imm2", "property": "surface energy and work function", "of": {"face": "(0 0 1)", "terminations": ["Y, with Ni2Al at 1.63 Å beneath it as cut", "Sc, with Ni2Al at 1.63 Å beneath it as cut"]}, "method": {"name": "r²SCAN on a slab", "program": "dft", "known_error": "In our r²SCAN tests, work functions were 0.2 eV too low on average and up to 0.7 (37 faces of 16 crystals), and five elements' mean surface energies within 21% of measurement; compounds' are untested."}, "notes": ["The slab has no spin, so any moment that Ni would take up at the face is left out.", "The surface stress is rough: in our test on one face of a metal, it went from 0.8 to 1.9 N/m with the mesh and the thickness.", "The slab's two sides differ, so its energy and stress are their means, and any pair of numbers is in the order of the terminations.", "The slab is bare and stoichiometric. A learned potential (PET-OMat) chose its cut and starting positions, from which r²SCAN relaxed it, with its middle held. A reconstruction may have been missed, and no other thickness was tried."], "structure": {"cell": {"a": 4.122, "b": 5.252, "c": 8.025}, "sites": [["Y", "2a", 0, 0, 0], ["Sc", "2a", 0, 0, 0.4063], ["Ni", "4d", 0, 0.2676, 0.703], ["Al", "2b", 0, 0.5, 0.2022]], "relaxed_in": "r²SCAN", "starting_structure": "a calculated one from the Open Quantum Materials Database", "slab": {"atoms": 20, "thickness_A": 16.1, "surface_cell": {"a": 4.12, "b": 5.25, "gamma": 90.0}}}, "values": {"mean_surface_energy_J_per_m2": 1.38, "work_function_eV": [2.37, 2.62], "mean_tensile_surface_stress_averaged_over_directions_N_per_m": 2.7, "outer_atoms_move_out_from_slab_middle_A": [{"Y": -0.12}, {"Sc": -0.28}]}, "ground_state": {"method": "r²SCAN", "program": "dft", "energy_above_hull_meV_per_atom": 20, "magnetic_order": "none"}, "notes_on_the_results": {"notes": ["The cut breaks 18.5 Y–Sc (3.42 Å), 9.2 Sc–Al (3.14 Å), 9.2 Sc–Ni (2.76 Å), 9.2 Y–Al (3.16 Å) and 9.2 Y–Ni (2.77 Å) bonds per nm², for the two new faces together.", "Another cut of this face gives 1.48 J/m², as the mean of its two sides."]}, "run_times": {"this_property": ["The learned potential PET-OMat, first guess at the structure, which DFT may not use (5 atoms): 9 s on 4 vCPUs (AMD EPYC).", "The learned potential PET-OMat, screening and relaxations of candidate slabs, 3 runs (at most 112 atoms): from 34 s (1 face) to 3.9 min (12 faces) on 16 vCPUs, summing to 5.1 min.", "r²SCAN relaxation in a fixed cell, 5 runs (cell with vacuum): from 47 s (20 atoms, 63 k-points, 5 steps) to 2.5 min (40 atoms, 36 k-points, 5 steps) on 16 vCPUs (Intel Xeon), summing to 6.8 min.", "r²SCAN single point, 8 runs: from 44 s (10 atoms, 1,428 k-points) to 2.8 min (40 atoms, 66 k-points, cell with vacuum) on 16 vCPUs, summing to 11 min.", "r²SCAN single point, 2 runs (5 atoms): 56 s (2,178 k-points) and 2.2 min (2,618 k-points) on 4 vCPUs (Intel Xeon).", "Together these used 6.2 vCPU-hours.", "These runs were for 5 cuts of its faces together."]}}